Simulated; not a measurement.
{"formula": "HgCdS2", "space_group": "Pmn2_1", "property": "Seebeck coefficient against doping and temperature", "of": {"carriers": "holes"}, "method": {"name": "Boltzmann equation at a constant relaxation time, on r²SCAN's bands with spin–orbit coupling and without rVV10", "program": "The DFT code and BoltzTraP2 26.3.1", "known_error": "In our tests on 18 doped crystals with gaps under 1 eV in r²SCAN, it missed 76 measured coefficients by 24 μV/K in the median, and nine in ten by under 100."}, "notes": ["BoltzTraP2 interpolated the bands from 145 k-points that symmetry leaves distinct, and misses further points near the edges by about 1 meV.", "Each mass is that of one parabolic band with as many holes and the same conductivity or Seebeck coefficient. Those are of the holes alone, and count the undoped crystal's own among them.", "The values without an axis are for grains of all orientations side by side.", "While one sign of carrier conducts, the coefficient depends on how the relaxation time changes with energy, and not on its length. The second set of values has scattering in proportion to the density of states, which in doped crystals missed measurements by more, nearly always falling short, and sometimes had the wrong sign.", "Doping only moves the Fermi level in the static crystal's bands, which is crude at 10²¹ per cm³. Phonon drag and polarons are left out, and whether the crystal can be so doped or so heated isn't calculated.", "The remaining notes are on the crystal's structure and ground state.", "Without spin–orbit coupling, a narrow gap in r²SCAN+rVV10 of a compound of Sb, Te, Hg or Tl can be too wide as well as too narrow."], "caution": "Some of these results are doubtful; see the notes after them.", "values": {"net_doping_per_cm3": [1e+18, 1e+19, 1e+20, 1e+21], "seebeck_coefficient_microvolt_per_K": {"300 K": [510, 318, 160, 61], "600 K": [632, 447, 260, 109], "900 K": [-20, 487, 319, 146]}, "seebeck_coefficient_with_scattering_by_density_of_states_microvolt_per_K": {"300 K": [413, 223, 84, 34], "600 K": [148, 343, 172, 66], "900 K": [-398, -152, 223, 95]}, "seebeck_coefficient_by_axis_microvolt_per_K": {"a": {"300 K": [478, 287, 140, 60], "600 K": [613, 426, 245, 109], "900 K": [19, 480, 311, 147]}, "b": {"300 K": [546, 351, 170, 55], "600 K": [635, 451, 259, 98], "900 K": [-51, 477, 310, 132]}, "c": {"300 K": [546, 352, 182, 67], "600 K": [656, 473, 282, 119], "900 K": [-33, 504, 337, 155]}}, "conductivity_over_relaxation_time_1e18_per_ohm_m_s": {"300 K": [0.031, 0.3, 2.6, 23], "600 K": [0.026, 0.25, 2.5, 23], "900 K": [0.073, 0.24, 2.3, 22]}, "conductivity_over_relaxation_time_by_axis_1e18_per_ohm_m_s": {"a": {"300 K": [0.049, 0.47, 3.5, 26], "600 K": [0.033, 0.33, 3.0, 25], "900 K": [0.08, 0.29, 2.8, 25]}, "b": {"300 K": [0.023, 0.23, 2.4, 21], "600 K": [0.023, 0.22, 2.2, 20], "900 K": [0.068, 0.21, 2.0, 18]}, "c": {"300 K": [0.02, 0.2, 2.0, 23], "600 K": [0.022, 0.21, 2.2, 23], "900 K": [0.071, 0.23, 2.2, 23]}}, "undoped_seebeck_coefficient_microvolt_per_K": {"600 K": -440, "900 K": -289}, "undoped_seebeck_coefficient_with_scattering_by_density_of_states_microvolt_per_K": {"600 K": -520, "900 K": -333}, "undoped_seebeck_coefficient_by_axis_microvolt_per_K": {"a": {"600 K": -410, "900 K": -272}, "b": {"600 K": -452, "900 K": -300}, "c": {"600 K": -461, "900 K": -295}}, "undoped_conductivity_over_relaxation_time_1e18_per_ohm_m_s": {"600 K": 0.0078, "900 K": 0.12}, "undoped_conductivity_over_relaxation_time_by_axis_1e18_per_ohm_m_s": {"a": {"600 K": 0.0082, "900 K": 0.12}, "b": {"600 K": 0.0074, "900 K": 0.11}, "c": {"600 K": 0.0076, "900 K": 0.12}}, "undoped_carriers_of_each_sign_per_cm3": {"600 K": 2.9e+16, "900 K": 5e+17}, "fermi_level_below_the_valence_band_top_eV": {"300 K": [-0.09, -0.02, 0.05, 0.22], "600 K": [-0.24, -0.12, 0.01, 0.2], "900 K": [-0.41, -0.25, -0.06, 0.18]}, "conductivity_mass_in_electron_masses": {"300 K": [0.92, 0.94, 1.1, 1.2], "600 K": [1.1, 1.1, 1.1, 1.2], "900 K": [1.2, 1.2, 1.2, 1.3]}, "seebeck_mass_in_electron_masses": {"300 K": [1.1, 1.2, 1.4, 2.1], "600 K": [1.6, 1.6, 1.7, 2.0], "900 K": [1.8, 1.8, 1.8, 2.0]}, "highest_power_factor_over_relaxation_time_1e10_W_per_m_K2_s": {"300 K": 8.9, "600 K": 27, "900 K": 47}, "doping_at_that_power_factor_per_cm3": {"300 K": 6e+20, "600 K": 8e+20, "900 K": 1e+21}, "seebeck_coefficient_at_that_power_factor_microvolt_per_K": {"300 K": 77, "600 K": 120, "900 K": 146}, "with_a_coefficient_of_at_least_100_microvolt_per_K": {"highest_power_factor_over_relaxation_time_1e10_W_per_m_K2_s": {"300 K": 8.4}, "doping_at_that_power_factor_per_cm3": {"300 K": 3e+20}, "seebeck_coefficient_at_that_power_factor_microvolt_per_K": {"300 K": 101}}, "gap_of_these_bands_eV": 0.65}, "structure": {"cell": {"a": 4.162, "b": 7.18, "c": 6.78}, "sites": [["Hg", "2a", 0, 0.0849, 0], ["Cd", "2a", 0, 0.4174, 0.4981], ["S", "2a", 0, 0.0846, 0.6222], ["S", "2a", 0, 0.4207, 0.1242]], "relaxed_in": "r²SCAN+rVV10", "starting_structure": "a calculated one from the Alexandria database"}, "ground_state": {"method": "r²SCAN+rVV10", "program": "dft", "energy_above_hull_meV_per_atom": 25, "magnetic_order": "none"}, "notes_on_the_results": {"notes": ["The undoped crystal's own electrons and holes change the coefficient by 10 μV/K or more up to 10¹⁸ per cm³ at 600 K and up to 10¹⁹ at 900 K, and the second set's often at heavier doping and lower temperature too. Those values, of which some even have their sign reversed, hang on the gap, and on giving electrons and holes the same relaxation time. r²SCAN usually makes a gap too narrow. HSE06 gives these bands a gap of 1.25 eV.", "The bands have a gap of 0.65 eV, against a gap of 0.66 eV without spin–orbit coupling.", "Within 0.3 eV of their top, the valence bands have maxima at Γ (one valley), at Γ (one valley, with one spin, 0.05 eV lower) and at Γ (one valley, with one spin, 0.13 eV lower). Where the coupling parts the spins, a valley that is named for a point may lie beside it.", "The undoped values hang on the gap, and the coefficient above all on the assumption that electrons and holes have the same relaxation time. At 600 K they hold only for a perfect crystal, since a real one's defects can outnumber so few carriers. At 300 K the gap is too wide for the sums to give them.", "The highest power factor is sought among the dopings of 10¹⁷ to 10²¹ per cm³ that give the coefficient the carriers' own sign, and leave the Fermi level within 0.5 eV of the gap. At 900 K it is still rising at one of those limits. At 300 K its coefficient is under 100 μV/K in size, so the carriers' own conduction of heat would leave a poor thermoelectric."]}, "run_times": {"this_property": ["r²SCAN single point, 2 runs (8 atoms): 9 s (54 k-points) and 19 s (180 k-points) on 4 vCPUs (AMD EPYC).", "r²SCAN single point with band energies (8 atoms, 128 k-points, bands at 142 k-points): 17 s on 16 vCPUs (AMD EPYC).", "r²SCAN single point with band energies (8 atoms, 128 k-points, bands at 4 k-points): 17 s on 4 vCPUs (AMD EPYC).", "r²SCAN+SOC single point with band energies, 4 runs (8 atoms, 90 k-points): from 19 s (bands at 27 k-points) to 26 s (bands at 59 k-points) on 16 vCPUs, summing to 89 s.", "BoltzTraP2, band interpolation and Boltzmann transport (8 atoms, 14 bands, 145 irreducible k-points): 11 s on 4 vCPUs (AMD EPYC).", "BoltzTraP2, band interpolation and search for valleys (8 atoms, 14 bands, 145 irreducible k-points): 9 s on 4 vCPUs (AMD EPYC).", "Together these used 33 vCPU-minutes."]}}